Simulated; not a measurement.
{"formula": "Rb2KHgF6", "space_group": "P-1", "property": "relaxed structure and formation energy", "method": {"name": "r²SCAN", "program": "dft", "known_error": "On oxides and halides in our tests, it missed measured formation enthalpies by 0.07 eV per atom and volumes by 1% on average. Its competing phases and elements may have used any of our builds. Put on one zero, their energies agreed within 0.13 meV per atom in nine of ten, but about one magnetic run in fifty ended in another state."}, "notes": ["The values with spin–orbit coupling rest on a further run, with no atom moved and the spins started along c. All the others leave it out.", "The hull is built from a list of measured and predicted phases of these elements, in the same method. Most of those were relaxed by a learned potential and then loosely by DFT, which in a few left the potential's cell as it was.", "A label such as F1 counts that element's sites, in the structure's order.", "The formation energy is relative to bcc Rb, bcc K, solid Hg and F₂ molecules.", "r²SCAN can choose the wrong magnetic order, or give one to a crystal that really has none."], "caution": "Some of these results are doubtful; see the notes after them.", "values": {"formation_energy_eV_per_atom": -2.337, "energy_above_hull_meV_per_atom": 0, "cohesive_energy_eV_per_atom": 3.15, "band_gap_eV": 0.41, "gap_is_direct": false, "least_direct_gap_eV": 0.46, "density_g_per_cm3": 4.53, "volume_Å3_per_atom": 19.21, "magnetic_order": "ferromagnetic", "kind_of_order_is_decided_in_this_method": false, "net_moment_μB_per_formula_unit": 1.0, "formation_energy_with_spin_orbit_eV_per_atom": -2.342, "band_gap_with_spin_orbit_eV": 0.44, "dimensions_of_bonding": 3, "is_polar": false, "nearest_neighbours_Å": {"Hg–F": 2.08, "K–F": 2.55, "Rb–F": 2.87}, "neighbours": {"Rb": "8 F (7 at 2.87 to 3.07 and 1 at 3.51 Å) [3 more F at 3.73 to 3.83 Å]", "K": "6 F (2 at 2.55, 2 at 2.56 and 2 at 2.57 Å) [KF₆ octahedron, angles 86 to 94°]", "Hg": "6 F (2 at 2.08, 2 at 2.09 and 2 at 2.37 Å)", "F1": "1 Hg at 2.08 Å, 1 K at 2.56 Å and 2 Rb at 2.87 and 2.90 Å", "F2": "1 Hg at 2.37 Å, 1 K at 2.55 Å and 4 Rb (1 at 2.89, 2 at 3.07 and 1 at 3.51 Å)", "F3": "1 Hg at 2.09 Å, 1 K at 2.57 Å and 2 Rb at 2.87 and 2.96 Å"}, "shortest_distances_of_other_pairs_Å": {"Rb–Hg": 3.91, "Rb–K": 3.92}, "lowest_mixture_of_other_formulas": [{"formula": "Rb2HgF5", "space_group": "C2/c", "share_of_atoms": 0.8, "formation_energy_eV_per_atom": -2.179, "structure_is_by_analogy": true}, {"formula": "KF", "space_group": "Fm-3m", "share_of_atoms": 0.2, "formation_energy_eV_per_atom": -2.929, "structure_is_from": "the Materials Project"}], "energy_above_that_mixture_meV_per_atom": -8}, "structure": {"cell": {"a": 6.132, "b": 6.556, "c": 6.391, "alpha": 118.38, "beta": 90.68, "gamma": 117.25}, "sites": [["Rb", "2i", 0.2516, 0.5004, 0.7345], ["K", "1a", 0, 0, 0], ["Hg", "1f", 0.5, 0, 0.5], ["F", "2i", 0.1883, -0.0125, 0.35], ["F", "2i", 0.2574, 0.5172, 0.2911], ["F", "2i", 0.3687, 0.0243, 0.807]], "relaxed_in": "r²SCAN", "before_relaxation": {"source": "a calculated one from the Alexandria database", "space_group": "P-1", "cell": {"a": 6.483, "b": 6.597, "c": 6.648, "alpha": 118.91, "beta": 90.23, "gamma": 119.26}, "sites": [["Rb", "2i", 0.2407, 0.4957, 0.7313], ["K", "1a", 0, 0, 0], ["Hg", "1f", 0.5, 0, 0.5], ["F", "2i", 0.2056, 0.004, 0.3408], ["F", "2i", 0.2296, 0.53, 0.3144], ["F", "2i", 0.3696, 0.0618, 0.8185]]}}, "notes_on_the_results": {"notes": ["A learned potential took the relaxation's first steps, and DFT finished it. Its relaxation looked for no distortion of lower symmetry, except any that an order of spins or orbitals brings. A separate calculation of its harmonic phonons, in the same method, gave an imaginary mode. That may mean that the crystal would distort at 0 K, but in a metal or a magnet it can also be only an error of that calculation. These values are for the structure as given.", "Another state ties with parallel spins, which are shown by convention.", "The lowest orders that were compared lie within 1 meV per magnetic atom of each other, so in this method the crystal would order only below about 10 K, if at all, unless other pairs of spins couple more strongly.", "Another structure of this formula, one from Alexandria in space group P2_1/c, lies 3 meV per atom above the crystal, which counts as a tie, and has nearly the same volume.", "The magnetic order is undecided, since the lowest states are too close to rank with confidence.", "The gap depends on the order: in r²SCAN and on the same k-points, another state, with opposed spins and no net moment, has a gap that is 0.13 eV wider.", "The band gap is indirect, from the zone-boundary point k = (0.5, 0, 0) to the zone-boundary point k = (0, 0.5, 0). Both edges of the gap belong to the minority spin. The least direct gap within one spin lies at a point near k = (0.01, 0.23, 0.01). Here k is in the reciprocal axes of the conventional cell.", "In r²SCAN, a gap as narrow as this crystal's is often half the real one, or less."]}, "run_times": {"relaxation_and_ground_state": ["The learned potential PET-MAD, first guess at the structure, which DFT may not use (10 atoms): 12 s on 4 vCPUs (AMD EPYC).", "r²SCAN single point, 3 runs (10 atoms): from 10 s (4×4×4 k-mesh, light settings) to 21 s (48 k-points, spin-polarised) on 4 vCPUs (Intel Xeon), summing to 47 s.", "r²SCAN single point, 9 runs (spin-polarised): from 6 s (20 atoms, 32 k-points, light settings) to 18 s (20 atoms, 108 k-points) on 16 vCPUs, summing to 89 s.", "r²SCAN relaxation (10 atoms, 6×6×6 k-mesh, spin-polarised, 12 steps): 50 s on 16 vCPUs (AMD EPYC).", "r²SCAN single point with band energies, 3 runs (10 atoms, spin-polarised): from 17 s (4×4×4 k-mesh, bands at 17 k-points) to 23 s (6×6×6 k-mesh, bands at 66 k-points) on 16 vCPUs, summing to 58 s.", "r²SCAN+SOC single point with band energies (10 atoms, 4×4×4 k-mesh, bands at 17 k-points): 22 s on 16 vCPUs (Intel Xeon).", "Together these used 62 vCPU-minutes."]}}